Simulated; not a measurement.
{"formula": "Ba2Zn3Al2", "space_group": "C2/m", "property": "Bader charges", "method": {"name": "r²SCAN, with Bader's analysis of the density", "program": "our DFT code", "known_error": "In our tests on over 100 crystals, our DFT code's and VASP's mean charges of an element differed by 0.01 e in the median, and by about 0.3 e at most, in perchlorates, where our DFT code's match a calculation with all the electrons."}, "notes": ["Sites are numbered by element in the order of the structure's list, and are given only where an element's atoms differ by 0.05 e or more.", "A Bader charge is not an oxidation state: in a salt it's usually smaller, and in an alloy it also counts how the atoms share the space.", "Our own script averages the atoms' charges, and gives any maximum of the density on a bond between two like atoms of a non-metal or metalloid to those atoms.", "Electrons between the atoms, as in an electride, count as an atom's unless the density has a maximum there."], "structure": {"cell": {"a": 12.144, "b": 4.523, "c": 7.128, "beta": 116.49}, "sites": [["Ba", "4i", 0.3554, 0, 0.1978], ["Zn", "2a", 0, 0, 0], ["Zn", "4i", 0.0849, 0, 0.405], ["Al", "4i", 0.3219, 0, 0.6586]], "relaxed_in": "r²SCAN", "starting_structure": "a calculated one from the Alexandria database"}, "values": {"mean_charges_e": {"Ba": 1.05, "Zn": -0.72, "Al": 0.03}, "charges_of_unlike_sites_e": {"Zn1": -0.39, "Zn2": -0.88}, "mean_basin_volumes_Å3": {"Ba": 28.2, "Zn": 24.2, "Al": 23.1}}, "ground_state": {"method": "r²SCAN", "program": "our DFT code", "energy_above_hull_meV_per_atom": 116, "magnetic_order": "none"}, "run_times": {"this_property": ["Our DFT code, r²SCAN single point with Bader charges (7 atoms, 525 k-points): 7 s on 16 vCPUs (AMD EPYC)."]}}